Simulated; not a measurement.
{"formula": "AlAsS3", "space_group": "C2/m", "property": "lattice thermal conductivity", "of": {"temperature_K": 300}, "method": {"name": "the phonons' Boltzmann equation by relaxation times, with three-phonon and isotope scattering, and wave-like tunnelling between branches, on forces from r²SCAN+rVV10", "program": "The DFT code and phono3py 4.13, with our own scripts for the force constants", "known_error": "In our tests near 300 K, some in PBEsol, crystals that were too anharmonic for this method or had imaginary modes came out at 0.3 to 4 times the measured value."}, "notes": ["The crystal is taken as perfectly ordered, and any mixing of its elements on one kind of site, as in a solid solution, would usually lower the conductivity, and greatly if their masses differ widely.", "An element's sites are numbered in the order in which the structure lists them.", "Wavevectors q are in the reciprocal axes of the conventional cell.", "The remaining notes are on the crystal's structure and ground state.", "The gap in r²SCAN+rVV10 is typically 20 to 30% too narrow, by our tests."], "caution": "Some of these results are doubtful; see the notes after them.", "values": {"conductivity_W_per_m_K": null}, "structure": {"cell": {"a": 16.665, "b": 3.334, "c": 9.587, "beta": 119.71}, "sites": [["Al", "4i", 0.163, 0, 0.4068], ["As", "4i", 0.4462, 0, 0.2513], ["S", "4i", 0.136, 0, 0.922], ["S", "4i", 0.2969, 0, 0.3947], ["S", "4i", 0.4272, 0, 0.7863]], "relaxed_in": "r²SCAN+rVV10", "starting_structure": "a calculated one from the Alexandria database"}, "ground_state": {"method": "r²SCAN+rVV10", "program": "dft", "energy_above_hull_meV_per_atom": 91, "magnetic_order": "none"}, "notes_on_the_results": {"notes": ["The conductivity isn't settled, since the fitted force constants give imaginary phonons, among them a long sound wave of 4i cm⁻¹ at q = (0, 1/19, 0) (in the Brillouin zone of C2/m), moving the atoms mostly along c, with 49% of its kinetic energy on S (16% on S2 and 16% on S3), 38% on As and 14% on Al, which may be the fit's error or a real instability.", "With the imaginary modes simply left out, phono3py gives 7.8 W/(m K) at 300 K, as a mean over directions, with principal values from 0.77 to 21. That is by relaxation times and tunnelling, and without four-phonon scattering. It may be far off, and counts as no value. In our test in DFT, five real crystals with modes of up to 110i cm⁻¹ came out at 0.3 to 1.9 times their measured conductivities.", "A separate calculation of its harmonic spectrum, by frozen waves, found no imaginary mode at its own wavevectors.", "The remaining notes are on the crystal's structure and ground state.", "The crystal's relaxation moved far from the starting structure.", "Another structure of this formula, one from Alexandria in space group C2/m too but with its atoms arranged differently, lies 41 meV per atom below the crystal."]}, "run_times": {"this_property": ["Drawing of randomly displaced supercells: 1 s on 4 vCPUs (AMD EPYC).", "r²SCAN+rVV10 single point, 114 runs: from 4 s (30 atoms, 10 k-points) to 27 s (50 atoms, 2×2×2 k-mesh) on 16 vCPUs, summing to 17 min.", "r²SCAN+rVV10 single point, 32 runs (30 atoms, 2×2×2 k-mesh): 12 to 15 s each on 4 vCPUs (AMD EPYC), summing to 7.3 min.", "r²SCAN DFPT permittivity and Born charges with their ground state (10 atoms, 81 k-points, 192-point k-mesh for the density and further k-points of its own for the field's response): 51 s on 16 vCPUs (AMD EPYC).", "phono3py, harmonic phonons, after a fit of force constants to given forces (10 atoms, 798 q-points): 64 s on 16 vCPUs (AMD EPYC).", "phono3py, phonon Boltzmann transport by relaxation times with three-phonon scattering, after a fit of force constants to given forces (10 atoms, 798 q-points): 2.9 min on 16 vCPUs (AMD EPYC).", "Together these used 6.3 vCPU-hours."]}}